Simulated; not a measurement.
{"formula": "C16H22N2", "space_group": "P-1", "property": "band gap", "method": {"name": "HSE06, without phonons or spin–orbit coupling, but for the values that name the coupling", "program": "dft", "known_error": "In our tests on crystals of molecules or rare-gas atoms, HSE06's gap was 2 to 4.6 eV narrower than our G₀W₀'s and 3.8 narrower than one measured band gap, though 0.3 above one edge of absorption."}, "notes": ["Coordinates of k are in the reciprocal axes of the conventional cell."], "structure": {"cell": {"a": 7.819, "b": 8.738, "c": 10.402, "alpha": 68.63, "beta": 75.64, "gamma": 80.46}, "sites": [["C", "2i", 0.0437, 0.2941, 0.3533], ["C", "2i", 0.0495, 0.7755, 0.8088], ["C", "2i", 0.0804, 0.31, 0.2078], ["C", "2i", 0.0749, 0.8071, 0.9345], ["C", "2i", 0.1473, 0.359, 0.4087], ["C", "2i", 0.1559, 0.8369, 0.6771], ["C", "2i", 0.2247, 0.3962, 0.1177], ["C", "2i", 0.2539, 0.8776, 0.9019], ["C", "2i", 0.2914, 0.4411, 0.3172], ["C", "2i", 0.2716, 0.3963, 0.7297], ["C", "2i", 0.2846, 0.0155, 0.7575], ["C", "2i", 0.304, 0.9414, 0.6412], ["C", "2i", 0.3292, 0.4598, 0.1732], ["C", "2i", 0.385, 0.2473, 0.8054], ["C", "2i", 0.3959, 0.9901, 0.2266], ["C", "2i", 0.4394, 0.1185, 0.7315], ["H", "2i", 0.0317, 0.1048, 0.0362], ["H", "2i", 0.0671, 0.6943, 0.0268], ["H", "2i", 0.1167, 0.3461, 0.5195], ["H", "2i", 0.1308, 0.9766, 0.2531], ["H", "2i", 0.1576, 0.8279, 0.4732], ["H", "2i", 0.1423, 0.3637, 0.7304], ["H", "2i", 0.1635, 0.1003, 0.7533], ["H", "2i", 0.2547, 0.4128, 0.0061], ["H", "2i", 0.2478, 0.8072, 0.241], ["H", "2i", 0.2464, 0.4918, 0.7782], ["H", "2i", 0.2611, 0.9227, 0.9856], ["H", "2i", 0.3034, 0.0397, 0.5392], ["H", "2i", 0.3143, 0.1886, 0.9136], ["H", "2i", 0.3367, 0.4524, 0.6194], ["H", "2i", 0.3762, 0.4908, 0.3578], ["H", "2i", 0.3601, 0.7783, 0.9017], ["H", "2i", 0.3705, 0.0911, 0.2689], ["H", "2i", 0.4421, 0.5253, 0.1042], ["H", "2i", 0.4192, 0.0477, 0.1112], ["H", "2i", 0.4318, 0.8678, 0.631], ["H", "2i", 0.4738, 0.1853, 0.6173], ["H", "2i", 0.5034, 0.2895, 0.8157], ["N", "2i", 0.1016, 0.7941, 0.5804], ["N", "2i", 0.2368, 0.898, 0.2826]], "relaxed_in": "r²SCAN+rVV10", "starting_structure": "a measured one from the Crystallography Open Database"}, "values": {"band_gap_eV": 4.15, "gap_type": "indirect", "valence_top_at": "zone-boundary point k = (0.5, 0, 0.5)", "conduction_bottom_at": "zone-boundary point k = (0, 0.5, 0)", "least_direct_gap_eV": 4.25, "least_direct_gap_at": "zone-boundary point k = (0.5, 0, 0.5)", "band_gap_with_spin_orbit_eV": 4.15}, "ground_state": {"method": "r²SCAN+rVV10", "program": "dft", "energy_above_hull_meV_per_atom": 94, "band_gap_eV": 3.43, "magnetic_order": "none"}, "notes_on_the_results": {"notes": ["Spin–orbit coupling doesn't change the gap in r²SCAN on this structure, and so is taken not to change HSE06's.", "The remaining notes are on the crystal's structure and ground state.", "Its volume ends 7% smaller than in the measured structure from which it began. The calculation leaves out thermal and zero-point expansion."]}, "run_times": {"this_property": ["HSE06 single point with band energies (80 atoms, 12 k-points, bands at 7 k-points): 30 s on 32 vCPUs (AMD EPYC).", "r²SCAN single point, 2 runs (80 atoms): 8 s (18 k-points) and 25 s (75 k-points) on 16 vCPUs (AMD EPYC).", "r²SCAN single point with band energies, 2 runs (80 atoms, 18 k-points): 15 s (bands at 52 k-points) and 39 s (bands at 78 k-points) on 16 vCPUs.", "r²SCAN+SOC single point with band energies (80 atoms, 18 k-points, with a search for the band edges over many further k-points): 29 s on 16 vCPUs (AMD EPYC).", "Together these used 47 vCPU-minutes.", "Of these, the runs added for a study of the band edges with spin–orbit coupling (methods run: r²SCAN, r²SCAN+SOC) used 31 vCPU-minutes.", "A calculation may also rest on runs that weren't added for it."]}}